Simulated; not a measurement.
{"formula": "Cs3Re2SF10", "space_group": "I4/mmm", "property": "magnetic ground state among collinear orders", "method": {"name": "r²SCAN", "program": "dft", "known_error": "On oxides and halides that come out as metals without a U in our tests, it told rightly whether a magnet has a net moment or is an antiferromagnet in 25 of 44, and gave moments to 32 of 38 that have no magnetic order. Its competing phases and elements may have used any of our builds. Put on one zero, their energies agreed within 0.13 meV per atom in nine of ten, but about one magnetic run in fifty ended in another state."}, "notes": ["The moments are spins alone, and a site's is that within a sphere whose radius is about 0.4 of its atom's shortest bond. That holds only a third to three quarters of a 4d or 5d ion's spin.", "A label such as F2 counts that element's sites, in the structure's order.", "The values with spin–orbit coupling rest on a further run, with no atom moved and the spins started along c. All the others leave it out.", "Without a U, r²SCAN can turn an insulating oxide or halide with moments into a metal.", "The magnetic orders were compared without spin–orbit coupling, which is strong on Re, and can change which is lowest.", "r²SCAN can give a metal moments that are too large, or that the real one lacks, and can choose the wrong order."], "caution": "Some of these results are doubtful; see the notes after them.", "values": {"magnetic_order": "antiferromagnetic", "kind_of_order_is_decided_in_this_method": true, "net_moment_μB_per_formula_unit": 0.0, "site_moments_μB": {"Re": [0.71, -0.71], "F2": [0.03, -0.03]}, "with_spin_orbit": {"sizes_of_spin_moments_μB": {"Re": 0.67}}, "without_it_on_the_same_k_points": {"sizes_of_spin_moments_μB": {"Re": 0.71}}, "list_of_orders": [{"order": "the ground state's order (spins opposed in all of the Re–Re pairs at 4.20 Å, none at 6.06 Å and none at 6.70 Å)", "energy_meV_per_magnetic_atom": -43}, {"order": "spins opposed in all of the Re–Re pairs at 4.20 Å, none at 6.06 Å and all at 6.70 Å", "energy_meV_per_magnetic_atom": -43}, {"order": "spins opposed in all of the Re–Re pairs at 4.20 Å, half at 6.06 Å and half at 6.70 Å", "energy_meV_per_magnetic_atom": -40}, {"order": "spins opposed in all of the Re–Re pairs at 4.20 Å, all at 6.06 Å and half at 6.70 Å", "energy_meV_per_magnetic_atom": -36}, {"order": "parallel spins (0.3 μB on Re)", "energy_meV_per_magnetic_atom": 0}]}, "structure": {"cell": {"a": 6.058, "c": 18.792}, "sites": [["Cs", "2a", 0, 0, 0], ["Cs", "4d", 0, 0.5, 0.25], ["Re", "4e", 0, 0, 0.3864], ["S", "2b", 0, 0, 0.5], ["F", "4e", 0, 0, 0.2799], ["F", "16m", 0.225, 0.225, 0.3756]], "relaxed_in": "r²SCAN", "starting_structure": "a calculated one, made by putting other elements into a structure from the Materials Project or the Crystallography Open Database and relaxing it with the learned potential PET-OMat"}, "ground_state": {"method": "r²SCAN", "program": "dft", "energy_above_hull_meV_per_atom": 62}, "notes_on_the_results": {"notes": ["By their coarse meshes of k-points, the list's energies can be several meV off.", "Spins are opposed in all of the Re–Re pairs at 4.27 Å and in none at 6.06 Å. The spins form (001) layers 4.3 to 5.1 Å apart, two up and two down. The pairs that S bridges at over 140° are Re–S–Re at 4.27 Å (180°), all opposed.", "This is the lowest state found from 13 collinear starts. The list's distances and energies, per Re, are from rougher runs with fewer k-points, on the structure relaxed from parallel spins. With the two compared states relaxed and with the full k-points, this state lies 53 meV per Re below parallel spins. The list leaves out further states, from −7.5 up.", "The Re ions lie on a symmetry axis and, by a rough count from the net moment, may have their d level partly filled. Uniform strains that split it led to no clearly lower state, but no run started from a Jahn–Teller distortion that alternates from ion to ion. So r²SCAN could have missed a gap that needs such a distortion, or an order of the orbitals or charges.", "The ground state's Fermi level lies less than 0.1 eV above a gap of about 0.3 eV, with 2 electrons between them for every 32 atoms, and less than 0.1 eV below a gap of about 1.3 eV, with 2 holes between them for every 32 atoms."]}}